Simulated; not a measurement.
{"formula": "WO2(SeO3)", "space_group": "Cc", "property": "Pockels effect", "method": {"name": "r²SCAN perturbation theory for χ⁽²⁾, the Raman tensors, the Born charges and the vibrations at Γ, in a clamped cell at 0 K and at low optical frequency", "program": "The DFT code, with our own scripts for combining those by Veithen, Gonze and Ghosez's formula", "known_error": "In our tests on ten bulk crystals with gaps over 1.5 eV in r²SCAN, a main entry was typically 16% from the measured one and 0.6 to 1.3 times it, but three or four times off against films of AlN and GaN, and other entries were rougher."}, "notes": ["r is in Voigt's notation, with x along a, y along b and z normal to both. Symmetry gives the entries that aren't listed, and all change sign in the inverted crystal.", "Each largest value is over all polarisations of the light and directions of the field. The field's sense, which isn't given, is the one that makes r positive, and its parts' signs follow that.", "A field E changes the refractive index n by −n³rE/2.", "The electrons' and the ions' parts are given for the six largest entries only.", "The values leave out spin–orbit coupling.", "The remaining notes are on the crystal's structure and ground state.", "The gap in r²SCAN is typically 20 to 30% too narrow, by our tests."], "structure": {"cell": {"a": 8.623, "b": 6.612, "c": 7.29, "beta": 110}, "sites": [["W", "4a", 0, 0.0064, 0], ["Se", "4a", 0.0294, 0.4428, 0.2886], ["O", "4a", 0.0097, 0.2861, 0.087], ["O", "4a", 0.2076, 0.0254, 0.577], ["O", "4a", 0.229, 0.4341, 0.4119], ["O", "4a", 0.4479, 0.2241, 0.9196], ["O", "4a", 0.4664, 0.4268, 0.2411]], "relaxed_in": "r²SCAN", "starting_structure": "a calculated one from the Alexandria database"}, "values": {"largest_r_pm_per_V": 61.0, "largest_n3r_pm_per_V": 698, "largest_n3r_over_the_permittivity_along_the_field_pm_per_V": 18.1, "of_the_largest_r": {"light_polarised": "at θ = 40° from z and φ = 180° from x", "field": "at θ = 23° from z and φ = 180° from x", "electrons_part_pm_per_V": 2.14, "ions_part_pm_per_V": 58.9, "clamped_permittivity_along_the_field": 68.0, "vibrations_that_give_most": [{"frequency_cm-1": 54, "part_pm_per_V": 25.9, "kinetic_energy": "63% on W, 26% on Se and 11% on O"}, {"frequency_cm-1": 105, "part_pm_per_V": 12.7, "kinetic_energy": "64% on O, 25% on W and 11% on Se"}, {"frequency_cm-1": 124, "part_pm_per_V": 5.94, "kinetic_energy": "63% on O, 22% on Se and 15% on W"}]}, "of_the_largest_n3r_over_the_permittivity": {"light_polarised": "at θ = 38° from z and φ = 180° from x", "field": "along a", "refractive_index": 2.242, "r_pm_per_V": 23.1, "electrons_part_pm_per_V": 1.91, "ions_part_pm_per_V": 21.2, "clamped_permittivity_along_the_field": 14.4, "vibrations_that_give_most": [{"frequency_cm-1": 54, "part_pm_per_V": 8.57, "kinetic_energy": "63% on W, 26% on Se and 11% on O"}, {"frequency_cm-1": 105, "part_pm_per_V": 5.41, "kinetic_energy": "64% on O, 25% on W and 11% on Se"}]}, "r_pm_per_V": {"r33": -31.7, "r53": 31.3, "r11": 20.1, "r13": -16.9, "r23": -15.2, "r31": 14.6, "r51": -6.61, "r21": 4.84, "r62": 4.52, "r42": -1.01}, "electrons_parts_pm_per_V": {"r33": -0.02, "r53": 1.78, "r11": 4.54, "r13": 0.67, "r23": 0.1, "r31": 1.41}, "ions_parts_pm_per_V": {"r33": -31.7, "r53": 29.5, "r11": 15.5, "r13": -17.5, "r23": -15.3, "r31": 13.2}, "refractive_indices_for_light_polarised": {"at θ = 75° from z and φ = 0° from x": 1.973, "along b": 2.016, "at θ = 15° from z and φ = 180° from x": 2.303}}, "ground_state": {"method": "r²SCAN", "program": "dft", "energy_above_hull_meV_per_atom": 45, "magnetic_order": "none"}, "notes_on_the_results": {"notes": ["The electrons' response keeps r²SCAN's own gap, which is about 2.8 eV on its k-mesh, though a mesh can miss the band edges. The cell is clamped, as above its acoustic resonances, so the part that a piezoelectric strain adds is left out.", "The product n³r is largest for about the same light and field as r."]}, "run_times": {"this_property": ["r²SCAN DFPT Raman tensors and χ⁽²⁾ with their ground state (14 atoms, 100 k-points, further k-points of its own for the field's response): 98 s on 16 vCPUs (AMD EPYC).", "r²SCAN DFPT Γ-point phonons, permittivity and Born charges with their ground state (14 atoms, 75 k-points, further k-points of its own for the field's response): 30 s on 16 vCPUs (AMD EPYC).", "Together these used 34 vCPU-minutes."]}}